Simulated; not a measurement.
{"reaction": "[Hf(HO₂)(OH)₃(H₂O)₂] + H₂O₂ ⇌ [Hf(HO₂)₂(OH)₂(H₂O)₂] + H₂O", "what": "Exchange of hydroxide, oxide or water for H₂O₂, to give Hf(IV) with 2 × peroxide, at a net charge of 0", "ligand": {"name": "peroxide", "as_a_neutral_molecule": "H₂O₂", "SMILES_without_its_movable_protons,_and_with_its_donors_numbered": "[O-:1][O-:2]"}, "about": "An equilibrium in water at 25 °C and infinite dilution, of the sort that decides what wet etches, cleans and polishes dissolve and keep in solution. A complex here has one central atom, and is given in its lowest form found, with whatever number of bound waters that has. Ions and ligands are crossed to fill series, so many of these species would really precipitate, polymerise or react further, or form too slowly to be seen, and none of that is considered.", "series": ["Exchange of hydroxide, oxide or water for H₂O₂, to give M(IV) with 2 × peroxide, at a net charge of 0", "Exchange of hydroxide, oxide or water for L, with a charge of 0, to give Hf(IV) with 2 × L, at a net charge of 0", "Exchange of hydroxide, oxide or water for H₂O₂, to give Hf(IV) with n × peroxide, at a net charge of 0", "Exchange of hydroxide, oxide or water for H₂O₂, to give Hf(IV) with 2 × peroxide, at a net charge of q"], "method": {"solvent": "There are two models of the water, both inside a continuum. The fuller one gives each solute 12 explicit outer waters, beyond any that are bound to its centre. The other has no outer waters. The continuum has no hydrogen bonds, and hydrates small or highly charged ions too weakly, so without outer waters a reaction that neutralises charge is often too favourable by many powers of ten.", "structures": "The learned potential OrbMol-v2, with a cheap continuum and corrections from DFT, searched the number of bound waters, the donors, the protons' places, the shape and the conformation. The lowest forms were then relaxed in B3LYP-D4 by PySCF, in C-PCM water with SMD's radii, with def2-SVP on H to F, def2-TZVP on heavier atoms (less the main groups' f functions), and diffuse functions on N, chalcogens and halogens. They were ranked by their free energy in ωB97M-V, the main method, less 8 kJ/mol for each bound water, which is our estimate of its gain from outer waters. The lowest was given outer waters, as were any close second and any likely form with one or two more bound waters, which may last only among outer ones. The lowest of those was then taken, by that method and the potential's vibrations, or by DFT's own where those were in doubt. It's used in every method. The model with no outer waters uses the form from which that cluster was begun, which needn't be its own lowest. Except under its clusters, a species is described below as it is with no outer waters.", "outer_waters": "The learned potential searched about 250 arrangements of the outer waters on that form, and B3LYP-D4 relaxed the whole of the likeliest cluster in which the solute keeps its protons and ligands. Its vibrations are from one-sided differences of DFT's forces, less the potential's estimate of their anharmonic error. A solute X has the chemical potential of X(H₂O)₁₂, less that of (H₂O)₁₂ at a twelfth of the liquid's concentration. One minimum so stands for the liquid's many arrangements. Bound waters may come off as it relaxes, which leaves more than 12 outer ones, and those further ones are subtracted at water's own chemical potential. The solute's conformation isn't searched again among the waters, so it may keep an inner hydrogen bond that they would really open. A free ligand, or an ion with only water's ligands, usually has the mean of two or three independent searches. Any CCSD(T) value with outer waters is ωB97M-V's, plus what CCSD(T) changes in the reaction without them, in which each proton is for this counted as H₃O⁺ less H₂O. There is none if a species has another form among the waters.", "free_energies": "All methods share the terms for nuclear motion: a rigid rotor with B3LYP-D4's unscaled harmonic vibrations, from differences of its forces, with Grimme's free-rotor entropy for modes under about 100 cm⁻¹. Small imaginary wavenumbers, which waters' nearly free turns often give, count as real. The terms include the spin's multiplicity and the symmetry number, which for a complex and its clusters is that of its donors on the nearest ideal polyhedron, halved if it's chiral and its ligand isn't. A linear complex has the whole molecule's, if that is larger. Other forms, conformers and orbital degeneracy aren't counted. Solutes are at 1 mol/L, and water is the pure liquid.", "stand_ins": "So it searched again, with a closed-shell element standing in for the centre, for the outer waters of [Hf(HO₂)(OH)₃(H₂O)₂], and for the outer waters of [Hf(HO₂)₂(OH)₂(H₂O)₂]. DFT relaxed both results with the real element, and the second was taken if it was clearly lower or a new form.", "energies": "Final energies are single points by PySCF, in the def2-TZVPD basis with density fitting, in SMD's continuum of water at 25 °C, with SMD18's radii for Br and I and at least 2 Å for each metal. Elements past Kr have def2's scalar-relativistic core potentials, and there is no other relativity, no spin–orbit coupling and no counterpoise correction. The second continuum is C-PCM, with 1.2 times the van der Waals radii (1.32 Å for H, and at least 2.4 Å for metals) and no surface tensions. The values in a vacuum are on the same structures. There most ions with two or more negative charges don't bind their last electrons, which only the basis holds in. CCSD(T) is a composite estimate of its basis limit in a vacuum, with ωB97M-V's solvation energy added: Hartree–Fock in quadruple zeta, MP2's correlation extrapolated from triple and quadruple zeta (both by PySCF), and Psi4's DLPNO-CCSD(T) less its local MP2 in triple zeta, with its normal cut-offs, but for a tight one on pairs and looser ones on triples. The bases are jun-cc-pV(n+d)Z for H, B to F and Al to Cl, cc-pwCVnZ for the d block, and aug-cc-pwCVnZ less its highest diffuse shell for the heavier p block, with core potentials from Cu on. The d block's outer cores and the heavier p block's d shells are correlated, and other cores are frozen. On 14 small reactions of ours, the local approximation was 0.014 eV (0.6% of their mean size) from canonical CCSD(T) on average, and at most 0.04 eV (3%), and bound every complex a little too weakly.", "water": "With outer waters, a water molecule's chemical potential is the step from (H₂O)₁₂ to (H₂O)₁₃, by the means of about 16 searches of each. Without them, it's that of one molecule in the continuum, at 55.34 mol/L.", "properties": "Charges, spins and Wiberg's bond orders are of ωB97M-V's orbitals in SMD, in intrinsic atomic orbitals that are built on the free atoms' Hartree–Fock orbitals. The frontier levels are that calculation's too, where the lowest empty one is often a diffuse state, and the dipole is about the centre of mass.", "tests": "Of 464 species that were searched again with twice the starts, 13 came out over 14 kJ/mol lower with outer waters, which is 2.5 powers of ten in a constant, and 13 as much higher. The largest fall was 25 kJ/mol. Of 925 searches of outer waters on ions that had several, 1 ended over 25 kJ/mol above their middle one, or the lower of two. Such a stray is left out, but wouldn't be noticed in a complex with a ligand, which nearly always has only one. In 189 reactions with no outer waters, ωB97M-V/def2-QZVPPD was 2.9 kJ/mol from the main method on average (4.2% of their free energies' mean size). In 189 reactions with no outer waters, ωB97M-V by Psi4 was 0.9 kJ/mol from the main method on average (1.3% of their free energies' mean size).", "runs": "The runs below include those on rival forms, whose warnings needn't apply to the forms that are used."}, "results": [{"model": "with 12 outer waters", "equation": "[Hf(HO₂)(OH)₃(H₂O)₂] + H₂O₂ ⇌ [Hf(HO₂)₂(OH)₂(H₂O)₂] + H₂O", "known_error": "We found too few measured constants of this sort to check it. As a rough guide, this is the check of our binding constants. Against 553 binding constants that were measured, or follow from measured constants, ωB97M-V's values with 12 outer waters were 2.5 powers of ten off on average (50% of their mean size), with a mean error of +1.8.", "scatter": "Independent searches of one solute's outer waters scatter by about 6 kJ/mol, which here is a standard deviation of about 1.5 in the value.", "log₁₀ K of exchange": {"ωB97M-V": -0.1, "PBE0-D3(BJ)": 0.3, "r²SCAN-D4": 0.1, "CCSD(T)": 0.0}, "agreement": "The 4 methods differ in sign, and span 0.4. They share the structures and the model of the water, whose errors aren't in that spread."}, {"model": "with no outer waters", "equation": "[Hf(HO₂)(OH)₃(H₂O)₂] + H₂O₂ ⇌ [Hf(HO₂)₂(OH)₂(H₂O)₂] + H₂O", "known_error": "We found too few measured constants of this sort to check it. As a rough guide, this is the check of our binding constants. Against 553 binding constants that were measured, or follow from measured constants, ωB97M-V's values with no outer waters were 9.3 powers of ten off on average (185% of their mean size), with a mean error of +9.3.", "log₁₀ K of exchange": {"ωB97M-V": -1.0, "PBE0-D3(BJ)": -0.5, "r²SCAN-D4": 0.1, "LC-ωPBE-D3(BJ)": -1.0, "CCSD(T)": -0.9}, "agreement": "The 5 methods differ in sign, and span 1.1, or 110% of ωB97M-V's value. They share the structures and the model of the water, whose errors aren't in that spread.", "in_another_continuum": {"ωB97M-V in C-PCM": -1.7}}], "free_energy's_parts_kJ_per_mol": {"ωB97M-V energy in a vacuum": 5.1, "ωB97M-V SMD solvation": -18.2, "B3LYP-D4 nuclear motion, with spin and symmetry": 18.6, "total with no outer waters": 5.5, "ωB97M-V change to the model with outer waters": -4.9, "total with 12 outer waters": 0.6}, "species": [{"species": "[Hf(HO₂)(OH)₃(H₂O)₂]", "spin": "singlet", "coordination_number": 7, "shape": "distorted pentagonal bipyramidal", "opposite_each_other": ["H₂O and O of HO₂", "H₂O and OH", "H₂O and OH of HO₂", "OH and OH"], "bonds_to_the_centre": [{"donor": "O of HO₂", "B3LYP-D4_lengths_Å": [2.1], "ωB97M-V_bond_orders": [0.57]}, {"donor": "OH of HO₂", "B3LYP-D4_lengths_Å": [2.311], "ωB97M-V_bond_orders": [0.28]}, {"donor": "OH", "B3LYP-D4_lengths_Å": [2.035, 2.038, 2.06], "ωB97M-V_bond_orders": [0.78, 0.77, 0.7]}, {"donor": "H₂O", "B3LYP-D4_lengths_Å": [2.337, 2.359], "ωB97M-V_bond_orders": [0.3, 0.28]}], "ωB97M-V_charges_e": {"Hf": 1.69, "HO₂": -0.47, "H₂O, on average": 0.18, "OH, on average": -0.52}, "the_ligands'_movable_protons_are_on": {"O, bound to the centre": 1}, "most_positive_proton": {"on": "O", "ωB97M-V_charge_e": 0.437, "B3LYP-D4_bond_length_Å": 0.971}, "ωB97M-V_levels_eV": {"highest filled": -10.283, "lowest empty": 0.624}, "ωB97M-V_dipole_D": 14.57, "ωB97M-V_SMD_solvation_energy_kJ_per_mol": -206.6, "CCSD_T1_diagnostic": 0.0158, "B3LYP-D4_zero_point_energy_kJ_per_mol": 268.5, "symmetry_number": 1, "searched": {"relaxations by the learned potential": 396, "constitutions ranked by DFT": 50, "forms that DFT began to relax": 12}, "other_forms": [{"form": "[Hf(O₂)(OH)₂(H₂O)₃]", "spin": "singlet", "shape": "pentagonal bipyramidal", "donors": {"O of O₂": 2, "OH": 2, "H₂O": 3}, "free_energy_above_it_with_no_outer_waters_kJ_per_mol": {"ωB97M-V": -3.5, "PBE0-D3(BJ)": -5.7, "r²SCAN-D4": -7.6, "LC-ωPBE-D3(BJ)": -3.7}}, {"form": "[Hf(HO₂)(OH)₃(H₂O)]", "spin": "singlet", "shape": "octahedral", "donors": {"O of HO₂": 1, "OH of HO₂": 1, "H₂O": 1, "OH": 3}, "the_ligands'_movable_protons_are_on": {"O, bound to the centre": 1}, "free_energy_above_it_with_no_outer_waters_kJ_per_mol": {"ωB97M-V": 2.3, "PBE0-D3(BJ)": -5.4, "r²SCAN-D4": 2.3, "LC-ωPBE-D3(BJ)": -2.8}}], "forms_compared_with_outer_waters": {"about": "Each is from its own search, and as DFT left it. Their free energies are by ωB97M-V and the learned potential's vibrations, and are unsure by about 10 kJ/mol. ", "forms": [{"form": "[Hf(HO₂)(OH)₃(H₂O)₂]", "spin": "singlet", "shape": "pentagonal bipyramidal", "donors": {"O of HO₂": 1, "OH of HO₂": 1, "H₂O": 2, "OH": 3}, "the_ligands'_movable_protons_are_on": {"O, bound to the centre": 1}, "free_energy_kJ_per_mol": 0}, {"form": "[Hf(O₂)(OH)₂(H₂O)₃]", "spin": "singlet", "shape": "pentagonal bipyramidal", "donors": {"O of O₂": 2, "OH": 2, "H₂O": 3}, "free_energy_kJ_per_mol": 2}]}, "its_clusters_with_outer_waters": [{"hydrogen_bonds_given_to_the_outer_waters": 7, "hydrogen_bonds_taken_from_them": 6, "ωB97M-V_charge_on_them_e": 0.06, "B3LYP-D4_bonds_to_the_centre_Å": {"O of HO₂": [2.105], "OH of HO₂": [2.256], "OH": [2.068, 2.08, 2.088], "H₂O": [2.256, 2.316]}, "ωB97M-V_chemical_potential_less_that_with_no_outer_waters_kJ_per_mol": -36.1}]}, {"species": "H₂O₂", "spin": "singlet", "the_ligands'_movable_protons_are_on": {"O": 2}, "most_positive_proton": {"on": "O", "ωB97M-V_charge_e": 0.427, "B3LYP-D4_bond_length_Å": 0.975}, "ωB97M-V_most_negative_donor's_charge_e": -0.43, "ωB97M-V_levels_eV": {"highest filled": -11.226, "lowest empty": 1.436}, "ωB97M-V_dipole_D": 2.77, "ωB97M-V_SMD_solvation_energy_kJ_per_mol": -37.8, "CCSD_T1_diagnostic": 0.012, "B3LYP-D4_zero_point_energy_kJ_per_mol": 68.7, "symmetry_number": 2, "searched": {"relaxations by the learned potential": 88, "constitutions ranked by DFT": 1, "forms that DFT began to relax": 1}, "its_clusters_with_outer_waters": [{"hydrogen_bonds_given_to_the_outer_waters": 2, "hydrogen_bonds_taken_from_them": 3, "ωB97M-V_charge_on_them_e": 0.06, "ωB97M-V_chemical_potential_less_that_with_no_outer_waters_kJ_per_mol": 17.4}, {"hydrogen_bonds_given_to_the_outer_waters": 2, "hydrogen_bonds_taken_from_them": 3, "ωB97M-V_charge_on_them_e": 0.05, "ωB97M-V_chemical_potential_less_that_with_no_outer_waters_kJ_per_mol": 14.0}, {"hydrogen_bonds_given_to_the_outer_waters": 2, "hydrogen_bonds_taken_from_them": 3, "ωB97M-V_charge_on_them_e": 0.04, "ωB97M-V_chemical_potential_less_that_with_no_outer_waters_kJ_per_mol": 11.1}]}, {"species": "[Hf(HO₂)₂(OH)₂(H₂O)₂]", "spin": "singlet", "coordination_number": 7, "shape": "distorted pentagonal bipyramidal", "opposite_each_other": ["H₂O and O of HO₂", "H₂O and OH", "H₂O and OH of HO₂", "O of HO₂ and OH"], "bonds_to_the_centre": [{"donor": "O of HO₂", "B3LYP-D4_lengths_Å": [2.097, 2.11], "ωB97M-V_bond_orders": [0.58, 0.61]}, {"donor": "OH of HO₂", "B3LYP-D4_lengths_Å": [2.305], "ωB97M-V_bond_orders": [0.29]}, {"donor": "OH", "B3LYP-D4_lengths_Å": [2.022, 2.035], "ωB97M-V_bond_orders": [0.79, 0.79]}, {"donor": "H₂O", "B3LYP-D4_lengths_Å": [2.323, 2.336], "ωB97M-V_bond_orders": [0.31, 0.31]}], "ωB97M-V_charges_e": {"Hf": 1.69, "HO₂, on average": -0.5, "OH, on average": -0.5, "H₂O, on average": 0.16}, "the_ligands'_movable_protons_are_on": {"O, bound to the centre": 1, "O": 1}, "most_positive_proton": {"on": "O", "ωB97M-V_charge_e": 0.438, "B3LYP-D4_bond_length_Å": 0.972}, "ωB97M-V_levels_eV": {"highest filled": -9.862, "lowest empty": 0.639}, "ωB97M-V_dipole_D": 16.45, "ωB97M-V_SMD_solvation_energy_kJ_per_mol": -231.8, "CCSD_T1_diagnostic": 0.0163, "B3LYP-D4_zero_point_energy_kJ_per_mol": 283.3, "symmetry_number": 0.5, "searched": {"relaxations by the learned potential": 528, "constitutions ranked by DFT": 96, "forms that DFT began to relax": 17}, "other_forms": [{"form": "[Hf(HO₂)(O₂)(OH)(H₂O)₂]", "spin": "singlet", "shape": "pentagonal bipyramidal", "donors": {"O of O₂": 2, "O of HO₂": 1, "OH of HO₂": 1, "H₂O": 2, "OH": 1}, "the_ligands'_movable_protons_are_on": {"O, bound to the centre": 1}, "free_energy_above_it_with_no_outer_waters_kJ_per_mol": {"ωB97M-V": -9.8, "PBE0-D3(BJ)": -13.0, "r²SCAN-D4": -12.7, "LC-ωPBE-D3(BJ)": -11.1}}, {"form": "[Hf(HO₂)₂(OH)₂(H₂O)]", "spin": "singlet", "shape": "pentagonal bipyramidal", "donors": {"O of HO₂": 2, "OH of HO₂": 2, "OH": 2, "H₂O": 1}, "the_ligands'_movable_protons_are_on": {"O, bound to the centre": 2}, "free_energy_above_it_with_no_outer_waters_kJ_per_mol": {"ωB97M-V": -6.2, "PBE0-D3(BJ)": -7.2, "r²SCAN-D4": -4.3, "LC-ωPBE-D3(BJ)": -7.3}}], "B3LYP-D4_harmonic_wavenumbers_cm⁻¹": "72i 64 87 107 120 130 140 156 170 188 201 227 238 256 264 277 288 296 315 388 390 409 451 474 529 545 558 569 579 613 790 896 969 1260 1331 1574 1576 3426 3684 3722 3742 3800 3816 3828 3843", "B3LYP-D4_atoms_Å": "Hf 0.000 0.000 0.000; O -1.073 0.900 1.560; O -1.746 -0.404 1.450; O -1.412 0.465 -1.497; O -1.882 -0.503 -2.461; O 1.290 -1.135 1.065; O 1.368 -0.312 -1.868; O -0.680 -2.087 -0.759; O 1.009 1.767 0.032; H 1.705 1.916 -0.622; H 1.381 -2.095 1.005; H -1.458 -0.889 2.248; H 0.924 -0.733 -2.624; H -1.380 -0.275 -3.264; H -1.185 -1.889 -1.584; H 2.175 -0.831 -1.715; H 0.017 -2.717 -1.002", "forms_compared_with_outer_waters": {"about": "Each is from its own search, and as DFT left it. Their free energies are by ωB97M-V and the learned potential's vibrations, and are unsure by about 10 kJ/mol. ", "forms": [{"form": "[Hf(HO₂)₂(OH)₂(H₂O)₂]", "spin": "singlet", "shape": "pentagonal bipyramidal", "donors": {"O of HO₂": 2, "OH of HO₂": 1, "OH": 2, "H₂O": 2}, "the_ligands'_movable_protons_are_on": {"O, bound to the centre": 1, "O": 1}, "free_energy_kJ_per_mol": 0}, {"form": "[Hf(HO₂)(O₂)(OH)(H₂O)₂]", "spin": "singlet", "shape": "pentagonal bipyramidal", "donors": {"O of O₂": 2, "O of HO₂": 1, "OH of HO₂": 1, "H₂O": 2, "OH": 1}, "the_ligands'_movable_protons_are_on": {"O, bound to the centre": 1}, "free_energy_kJ_per_mol": 3}]}, "its_clusters_with_outer_waters": [{"hydrogen_bonds_given_to_the_outer_waters": 7, "hydrogen_bonds_taken_from_them": 5, "ωB97M-V_charge_on_them_e": 0.1, "B3LYP-D4_bonds_to_the_centre_Å": {"O of HO₂": [2.083, 2.097], "OH of HO₂": [2.296], "OH": [2.062, 2.07], "H₂O": [2.267, 2.325]}, "ωB97M-V_chemical_potential_less_that_with_no_outer_waters_kJ_per_mol": -35.9}], "the_first_cluster's_B3LYP-D4_atoms_Å": "Hf 0.000 0.000 0.000; O -0.933 0.699 1.726; O -1.639 -0.573 1.502; O -1.407 0.737 -1.370; O -1.747 0.049 -2.591; O 1.297 -1.337 0.902; O 1.331 -0.373 -1.798; O -0.847 -1.942 -0.957; O 1.015 1.792 0.100; H 1.921 1.899 0.465; H 1.464 -2.164 0.405; H -1.233 -1.186 2.190; H 1.088 0.087 -2.637; H -1.057 0.394 -3.211; H -1.217 -1.656 -1.819; H 2.318 -0.310 -1.698; H -0.123 -2.592 -1.137; O 3.558 -2.847 -2.520; H 3.782 -1.921 -2.280; H 3.350 -2.817 -3.466; O -0.414 4.934 -2.623; H -0.322 5.763 -2.130; H -1.085 4.405 -2.115; O -0.122 -2.035 3.104; H -0.304 -2.987 3.112; H 0.535 -1.896 2.371; O 3.823 -0.514 1.219; H 2.879 -0.842 1.194; H 4.313 -1.111 1.803; O 3.657 2.236 0.950; H 3.839 1.288 1.132; H 3.953 2.375 0.025; O 1.483 2.977 -2.292; H 1.242 2.563 -1.417; H 0.915 3.780 -2.375; O -2.099 3.391 -1.123; H -1.632 3.578 -0.275; H -1.894 2.439 -1.292; O 4.126 2.471 -1.832; H 4.768 3.021 -2.305; H 3.230 2.787 -2.109; O 4.004 -0.276 -1.515; H 4.083 -0.375 -0.537; H 4.169 0.676 -1.704; O -0.456 3.814 1.086; H -0.840 3.508 1.920; H 0.115 3.055 0.777; O 0.426 1.103 -3.875; H 0.819 1.895 -3.413; H 0.788 1.084 -4.773; O 1.386 -3.486 -0.973; H 1.398 -4.442 -0.821; H 2.154 -3.293 -1.570"}], "run_times": ["a search by a learned potential (OrbMol-v2, with a cheap continuum), with single points by B3LYP-D4 in C-PCM water in PySCF, 4 runs (3 to 23 atoms): 18 to 664 s each on 8 vCPUs (AMD EPYC, Intel Xeon).", "relaxation of the likeliest forms by B3LYP-D4 in C-PCM water, in PySCF, 6 runs (19 to 20 atoms): 108 to 564 s each on 8 vCPUs (AMD EPYC, Intel Xeon).", "a search by a learned potential (OrbMol-v2, with a cheap continuum), with single points and forces by B3LYP-D4 in C-PCM water in PySCF, 4 runs (22 to 23 atoms): 317 to 768 s each on 8 vCPUs (AMD EPYC).", "relaxation of the likeliest forms by B3LYP-D4 in C-PCM water, in PySCF, 2 runs (3 to 4 atoms): 17 to 22 s each on 4 vCPUs (AMD EPYC).", "vibrations by B3LYP-D4 in C-PCM water, in PySCF, 2 runs (3 to 4 atoms): 5 to 9 s each on 4 vCPUs (AMD EPYC).", "def2-TZVPD single points in PySCF, in four functionals in SMD water, and in ωB97M-V also in C-PCM and a vacuum, 19 runs (3 to 20 atoms): 11 to 685 s each on 4 vCPUs (AMD EPYC, Intel Xeon).", "vibrations by B3LYP-D4 in C-PCM water, in PySCF, 6 runs (13 to 17 atoms): 150 to 361 s each on 16 vCPUs (AMD EPYC, Intel Xeon).", "a search for forms with more bound waters by a learned potential (OrbMol-v2, with a cheap continuum), with single points by B3LYP-D4 in C-PCM water in PySCF, 2 runs (19 to 20 atoms): 63 to 69 s each on 8 vCPUs (AMD EPYC, Intel Xeon).", "a search of outer waters by a learned potential (OrbMol-v2, with a cheap continuum), 7 runs (40 to 53 atoms): 629 to 949 s each on 32 vCPUs (AMD EPYC).", "relaxation with outer waters by B3LYP-D4 in C-PCM water, in PySCF, 11 runs (40 to 53 atoms): 251 to 1,129 s each on 16 vCPUs (AMD EPYC, Intel Xeon).", "a search of outer waters by a learned potential (OrbMol-v2, with a cheap continuum), with a closed-shell stand-in for the centre, 4 runs (50 to 53 atoms): 770 to 1,393 s each on 32 vCPUs (AMD EPYC, Intel Xeon).", "def2-TZVPD single points in PySCF, in three functionals in SMD water, 4 runs (50 to 53 atoms): 1,091 to 1,303 s each on 16 vCPUs (AMD EPYC, Intel Xeon).", "vibrations with outer waters by B3LYP-D4 in C-PCM water, in PySCF, 7 runs (40 to 53 atoms): 796 to 3,357 s each on 32 vCPUs (AMD EPYC, Intel Xeon).", "def2-TZVPD single points in PySCF, in three functionals in SMD water, 3 runs (40 atoms): 822 to 1,223 s each on 8 vCPUs (AMD EPYC)."]}